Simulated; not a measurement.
{"material": "amorphous SiO₂/largely crystalline HfO₂ with an oxide layer of 75% Al and 25% Zr", "family": "dipole layers between amorphous silica and largely crystalline hafnia", "design": {"dopant": "Al", "codopant": "Zr", "share": 25}, "added_cations_1e14_per_cm2": {"Al": 5.44, "Zr": 1.81}, "method": "Learned potentials made this structure. NEP89 quenched the two films, and PET-MAD relaxed them, and then, with every mass set to 25 u, melted the middle of the stack at 5000 K, held it at 3200 K for 4.5 ps, cooled it to 1400 K in 9 ps and then to 100 K, and relaxed it. r²SCAN at 500 eV (PAW, Γ point, dipole correction) then relaxed it for up to 12 steps, towards 0.12 eV/Å. Atoms tagged 0 stayed where the potentials put them, and those tagged 2 moved as one body. The undoped stacks' and crystalline oxides' values were calculated beforehand in the DFT code, with the same PAW files. A threshold shift is the vacuum step of a blank, which is the same stack with a layer of HfO₂, less this stack's.", "check_against_measurements": "This method missed its check: for six elements, differences between mean shifts were 0.32 V off, where 0.25 was allowed and predicting no change gives 0.44. That supports a large change's direction, and not its size. The other quantities are unchecked. Measured with Al alone, in other stacks: +40 mV for each 10¹⁴/cm² (Suarez-Segovia et al., IEEE Electron Device Letters), and +0.12 V for 0.56 nm of its oxide (Zheng et al., IEEE Transactions on Electron Devices, 2022). No measured shift was compared for Zr.", "limits": "There is no silicon channel, gate metal or fixed charge, and the layer was put at the interface by hand. The potentials have no explicit long-range electrostatics. PET-MAD's energies favour large dipoles more than r²SCAN's do, so it probably exaggerates differences between layers. The slab's free faces can set its gap. The melt's height is fixed by an assumed volume for each oxide, which the added thickness mostly repeats.", "note": "This is one small glass. Its step scatters from glass to glass by 0.6 to 1.2 V, depending on the layer, so only the mean of many is a prediction. A state's shares are as the DFT code divides it among the atoms, and another division would give other shares.", "zero_of_the_shifts": "The blank only adds HfO₂ to HfO₂, which should shift nothing, yet its vacuum step lies 0.26 ± 0.05 V from that of the stack with no layer, for an unknown cause. So the zero of these shifts is unsure by about that much, and those from the blank were mostly more negative than the measured ones.", "threshold_shift_of_all_cells_V": {"mean": 0.137, "standard_error": 0.077, "cells": 126, "mean_from_the_stack_with_no_layer": 0.397}, "r2SCAN": {"vacuum_step_hafnia_less_silica_eV": -2.707, "slab_gap_eV": 3.796, "highest_filled_state_shares": {"O": 0.96, "Si": 0.03, "Hf": 0.0, "Zr": 0.0, "Al": 0.01}, "lowest_empty_state_shares": {"O": 0.39, "Si": 0.0, "Hf": 0.6, "Zr": 0.0, "Al": 0.0}, "threshold_shift_V": 1.285, "largest_force_left_eV_per_angstrom": 0.104, "dopants": {"Al": {"effective_coordination_number": 4.5, "oxygen_bond_angstrom": 1.8, "share_of_its_oxygens_on_Si": 0.39, "share_of_its_oxygens_on_Hf": 0.61}, "Zr": {"effective_coordination_number": 4.61, "oxygen_bond_angstrom": 2.009, "share_of_its_oxygens_on_Si": 0.44, "share_of_its_oxygens_on_Hf": 0.44}}, "Si_O_Si_bridges": 41, "oxygens_on_one_Si": 14, "O_O_bonds": 0}, "structure_from_the_learned_potentials": {"cell_angstrom": [10.5, 10.5, 29.0], "elements": "O O Si O O O O O O Si Si O Si Si Si O O O Si O O O Si O O O Si Si O O Si O O O Si O Si O O Si O O O O O Si O Si O Si Si O O Si Si Si O O O O O Si O O O O Si Si O O O O Hf Hf O Hf O O Hf O Hf O O Hf Hf O Hf O Hf O O O O O O Hf O O O O O Hf O Hf O O Hf Hf O O Hf O O O O O O O O O Hf O O O O Hf O O Hf Hf Hf O O Hf O Hf Hf O O O O O Hf O O O Zr O O O O O Al O Zr O Al Al O Al O O Al Al O", "tags": "100001000111110101000100000111101001000111011101100111001001000100101010111212121111222121222211111122111121212122212122121122121111222222221122111111111111111111111", "positions_angstrom": [[5.369, 4.546, 10.35], [2.27, 1.735, 8.573], [4.449, 5.534, 6.375], [8.019, 7.15, 5.382], [8.524, 3.012, 6.607], [9.633, 5.867, 10.192], [5.318, 6.712, 5.634], [0.569, 9.319, 8.822], [6.514, 10.289, 7.873], [2.839, 0.76, 9.818], [2.634, 7.202, 12.573], [5.611, 8.515, 9.673], [2.333, 7.729, 15.499], [1.06, 1.633, 12.294], [6.81, 8.898, 8.69], [6.332, 1.148, 15.87], [5.598, 1.404, 6.01], [8.314, 9.061, 9.324], [6.651, 0.181, 6.274], [6.735, 7.722, 7.58], [9.37, 0.597, 8.026], [3.669, 10.269, 13.0], [8.494, 4.187, 7.719], [1.124, 5.967, 8.498], [9.398, 8.479, 7.073], [2.342, 7.92, 7.351], [1.857, 1.486, 6.985], [0.091, 4.899, 9.347], [4.222, 0.985, 10.698], [3.095, 7.198, 14.157], [6.251, 1.991, 14.414], [7.057, 4.287, 8.42], [5.062, 4.961, 12.835], [2.818, 5.676, 6.281], [5.484, 4.293, 8.764], [1.908, 3.03, 12.519], [4.62, 2.615, 6.507], [8.17, 0.663, 5.838], [8.886, 5.684, 7.303], [5.368, 8.165, 11.226], [1.078, 7.718, 18.559], [6.282, 6.871, 11.524], [1.88, 10.378, 6.753], [3.839, 7.71, 11.61], [7.833, 1.788, 14.091], [1.271, 4.403, 11.907], [4.791, 5.529, 7.97], [4.936, 4.798, 14.423], [5.809, 9.58, 11.906], [1.972, 9.331, 7.986], [1.638, 6.504, 7.031], [0.446, 4.059, 15.075], [10.012, 1.952, 12.399], [6.113, 5.242, 11.637], [9.27, 1.555, 6.703], [6.573, 7.714, 5.96], [2.14, 5.735, 12.167], [0.367, 1.914, 6.426], [4.869, 4.063, 5.775], [5.517, 1.489, 13.066], [4.868, 2.918, 8.109], [9.285, 6.987, 6.421], [3.149, 9.836, 8.978], [7.603, 4.73, 11.922], [9.59, 3.572, 8.747], [6.321, 9.27, 5.488], [4.827, 0.367, 12.12], [9.541, 9.507, 8.329], [1.671, 0.806, 11.012], [3.066, 2.214, 6.188], [1.144, 4.128, 10.32], [0.346, 6.641, 6.03], [8.558, 4.164, 19.491], [9.488, 7.973, 14.541], [10.122, 10.27, 19.86], [3.095, 0.612, 22.08], [8.633, 7.74, 18.57], [8.344, 9.704, 21.602], [4.961, 9.265, 19.48], [6.593, 7.299, 23.615], [1.485, 9.467, 19.483], [9.014, 4.893, 17.644], [6.581, 5.597, 19.933], [6.359, 1.431, 18.004], [10.094, 5.86, 22.092], [3.09, 4.486, 23.565], [8.348, 3.195, 23.188], [8.01, 9.264, 14.472], [4.846, 8.447, 23.186], [8.816, 6.858, 16.019], [1.346, 6.976, 21.799], [4.843, 1.73, 21.795], [4.845, 6.978, 21.797], [3.092, 9.736, 23.548], [8.014, 0.186, 17.654], [8.278, 9.595, 19.439], [4.177, 5.513, 17.968], [1.419, 5.279, 17.813], [10.101, 9.644, 15.859], [1.658, 0.079, 17.79], [10.093, 7.298, 23.614], [3.095, 5.859, 22.092], [4.742, 0.195, 18.01], [1.23, 4.234, 19.616], [6.895, 3.084, 19.103], [10.151, 3.011, 19.51], [6.594, 5.862, 22.089], [3.175, 1.495, 18.271], [10.098, 2.045, 23.608], [0.83, 7.121, 15.738], [8.345, 8.45, 23.187], [8.136, 4.361, 14.914], [8.35, 4.454, 21.609], [1.349, 1.73, 21.79], [1.34, 9.701, 21.601], [2.208, 9.356, 15.217], [6.597, 9.742, 23.558], [6.702, 8.349, 20.039], [4.85, 9.702, 21.602], [10.099, 4.488, 23.566], [10.142, 6.633, 17.636], [3.094, 2.042, 23.615], [3.266, 7.334, 16.756], [10.12, 5.641, 19.906], [4.84, 4.452, 21.609], [4.844, 3.195, 23.19], [6.676, 5.848, 17.425], [6.595, 4.488, 23.56], [4.857, 4.277, 19.34], [8.34, 0.32, 15.563], [1.011, 0.534, 15.863], [2.927, 5.627, 20.013], [8.343, 6.979, 21.797], [10.096, 0.61, 22.082], [6.594, 2.048, 23.611], [1.345, 8.445, 23.186], [6.594, 0.613, 22.083], [3.097, 7.296, 23.618], [10.094, 9.74, 23.557], [8.346, 1.73, 21.795], [3.263, 8.239, 19.464], [3.055, 0.316, 19.975], [1.347, 3.194, 23.188], [1.345, 4.45, 21.607], [10.28, 4.619, 12.56], [1.297, 0.704, 13.699], [9.424, 3.213, 14.007], [9.906, 1.687, 15.549], [3.39, 4.59, 14.855], [1.46, 8.344, 12.647], [6.605, 0.397, 19.843], [5.563, 7.96, 17.943], [6.903, 7.025, 18.8], [5.65, 3.4, 14.861], [1.984, 4.186, 16.084], [9.152, 7.07, 12.913], [9.048, 5.731, 11.821], [5.085, 6.609, 16.847], [5.526, 6.054, 15.236], [2.182, 9.712, 13.438], [4.77, 2.766, 17.898], [2.176, 2.23, 16.593], [2.764, 6.727, 18.527], [7.867, 5.374, 16.253], [2.912, 3.085, 19.492]]}, "structure_after_r2SCAN": {"cell_angstrom": [10.5, 10.5, 29.0], "elements": "O O Si O O O O O O Si Si O Si Si Si O O O Si O O O Si O O O Si Si O O Si O O O Si O Si O O Si O O O O O Si O Si O Si Si O O Si Si Si O O O O O Si O O O O Si Si O O O O Hf Hf O Hf O O Hf O Hf O O Hf Hf O Hf O Hf O O O O O O Hf O O O O O Hf O Hf O O Hf Hf O O Hf O O O O O O O O O Hf O O O O Hf O O Hf Hf Hf O O Hf O Hf Hf O O O O O Hf O O O Zr O O O O O Al O Zr O Al Al O Al O O Al Al O", "tags": "100001000111110101000100000111101001000111011101100111001001000100101010111212121111222121222211111122111121212122212122121122121111222222221122111111111111111111111", "positions_angstrom": [[5.338, 4.521, 10.336], [2.27, 1.735, 8.573], [4.449, 5.534, 6.375], [8.019, 7.15, 5.382], [8.524, 3.012, 6.607], [9.643, 5.85, 10.149], [5.318, 6.712, 5.634], [0.569, 9.319, 8.822], [6.514, 10.289, 7.873], [2.846, 0.752, 9.786], [2.615, 7.131, 12.479], [5.608, 8.494, 9.66], [2.304, 7.636, 15.384], [1.033, 1.56, 12.221], [6.81, 8.898, 8.69], [6.311, 1.059, 15.78], [5.598, 1.404, 6.01], [8.312, 9.057, 9.326], [6.651, 0.181, 6.274], [6.735, 7.722, 7.58], [9.37, 0.597, 8.026], [3.634, 10.237, 12.946], [8.494, 4.187, 7.719], [1.124, 5.967, 8.498], [9.398, 8.479, 7.073], [2.342, 7.92, 7.351], [1.857, 1.486, 6.985], [0.099, 4.882, 9.306], [4.221, 0.986, 10.666], [3.079, 7.113, 14.058], [6.227, 1.929, 14.345], [7.057, 4.287, 8.42], [5.055, 4.855, 12.769], [2.818, 5.676, 6.281], [5.484, 4.293, 8.764], [1.882, 2.953, 12.462], [4.62, 2.615, 6.507], [8.17, 0.663, 5.838], [8.886, 5.684, 7.303], [5.357, 8.118, 11.197], [1.026, 7.558, 18.443], [6.266, 6.823, 11.522], [1.88, 10.378, 6.753], [3.819, 7.663, 11.535], [7.797, 1.708, 13.995], [1.264, 4.331, 11.838], [4.791, 5.529, 7.97], [4.917, 4.712, 14.344], [5.773, 9.53, 11.9], [1.972, 9.331, 7.986], [1.638, 6.504, 7.031], [0.429, 3.959, 14.972], [9.987, 1.883, 12.304], [6.108, 5.194, 11.599], [9.27, 1.555, 6.703], [6.573, 7.714, 5.96], [2.139, 5.657, 12.098], [0.367, 1.914, 6.426], [4.869, 4.063, 5.775], [5.467, 1.461, 13.014], [4.868, 2.918, 8.109], [9.285, 6.987, 6.421], [3.149, 9.836, 8.978], [7.594, 4.652, 11.85], [9.59, 3.572, 8.747], [6.321, 9.27, 5.488], [4.799, 0.329, 12.068], [9.541, 9.507, 8.329], [1.669, 0.736, 10.968], [3.066, 2.214, 6.188], [1.15, 4.077, 10.256], [0.346, 6.641, 6.03], [8.534, 4.001, 19.323], [9.474, 7.902, 14.426], [10.076, 10.101, 19.734], [3.054, 0.387, 21.934], [8.596, 7.574, 18.448], [8.304, 9.479, 21.455], [4.913, 9.098, 19.328], [6.552, 7.074, 23.468], [1.442, 9.304, 19.337], [8.985, 4.768, 17.484], [6.537, 5.426, 19.79], [6.318, 1.266, 17.887], [10.053, 5.635, 21.945], [3.05, 4.26, 23.419], [8.307, 2.97, 23.041], [8.0, 9.195, 14.34], [4.805, 8.222, 23.039], [8.775, 6.77, 15.887], [1.305, 6.751, 21.653], [4.802, 1.505, 21.648], [4.804, 6.753, 21.65], [3.052, 9.511, 23.402], [7.964, 0.024, 17.538], [8.235, 9.419, 19.296], [4.131, 5.358, 17.824], [1.378, 5.137, 17.673], [10.056, 9.55, 15.795], [1.6, -0.054, 17.676], [10.052, 7.073, 23.468], [3.054, 5.634, 21.945], [4.7, 0.036, 17.86], [1.191, 4.061, 19.46], [6.872, 2.922, 18.961], [10.117, 2.846, 19.313], [6.553, 5.637, 21.942], [3.136, 1.329, 18.132], [10.058, 1.82, 23.462], [0.795, 7.047, 15.618], [8.304, 8.224, 23.04], [8.103, 4.285, 14.778], [8.309, 4.229, 21.462], [1.308, 1.504, 21.643], [1.299, 9.476, 21.455], [2.175, 9.262, 15.113], [6.556, 9.516, 23.411], [6.653, 8.176, 19.912], [4.809, 9.477, 21.456], [10.058, 4.263, 23.419], [10.103, 6.502, 17.472], [3.054, 1.817, 23.468], [3.215, 7.21, 16.647], [10.081, 5.446, 19.785], [4.799, 4.227, 21.462], [4.803, 2.97, 23.043], [6.629, 5.696, 17.302], [6.554, 4.263, 23.413], [4.825, 4.12, 19.183], [8.317, 0.223, 15.459], [0.968, 0.431, 15.746], [2.876, 5.448, 19.866], [8.302, 6.754, 21.651], [10.056, 0.385, 21.935], [6.554, 1.823, 23.464], [1.304, 8.22, 23.039], [6.554, 0.388, 21.936], [3.056, 7.071, 23.471], [10.053, 9.514, 23.41], [8.305, 1.504, 21.648], [3.221, 8.064, 19.324], [3.029, 0.127, 19.831], [1.306, 2.969, 23.041], [1.304, 4.225, 21.46], [10.269, 4.544, 12.479], [1.24, 0.611, 13.611], [9.392, 3.128, 13.89], [9.873, 1.593, 15.435], [3.37, 4.502, 14.756], [1.432, 8.266, 12.564], [6.552, 0.214, 19.716], [5.535, 7.824, 17.804], [6.86, 6.869, 18.671], [5.634, 3.33, 14.833], [1.974, 4.039, 15.966], [9.13, 6.964, 12.845], [9.034, 5.647, 11.743], [5.036, 6.486, 16.724], [5.501, 5.991, 15.115], [2.153, 9.642, 13.333], [4.734, 2.606, 17.79], [2.165, 2.085, 16.453], [2.71, 6.567, 18.389], [7.825, 5.286, 16.111], [2.856, 2.903, 19.352]]}, "run_times": ["melt and quench of 2 cells with the learned potential PET-MAD, 64 runs (165 atoms): 2,112 to 6,407 s each on 4 vCPUs (AMD EPYC, Intel Xeon).", "r²SCAN relaxation, 128 runs (165 atoms): 99 to 1,020 s each on 16 vCPUs (AMD EPYC, Intel Xeon).", "HSE06 single point, 3 runs (165 atoms): 383 to 416 s each on 16 vCPUs (AMD EPYC)."]}